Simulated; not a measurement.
{"formula": "Li9Al4", "space_group": "C2/m", "property": "Bader charges", "method": {"name": "r²SCAN, with Bader's analysis of the density", "program": "our DFT code", "known_error": "In our tests on over 100 crystals, our DFT code's and VASP's mean charges of an element differed by 0.01 e in the median, and by about 0.3 e at most, in perchlorates, where our DFT code's match a calculation with all the electrons."}, "notes": ["Sites are numbered by element in the order of the structure's list, and are given only where an element's atoms differ by 0.05 e or more.", "A Bader charge is not an oxidation state: in a salt it's usually smaller, and in an alloy it also counts how the atoms share the space.", "Our own script averages the atoms' charges, and gives any maximum of the density on a bond between two like atoms of a non-metal or metalloid to those atoms.", "Electrons between the atoms, as in an electride, count as an atom's unless the density has a maximum there."], "values": {"mean_charges_e": {"Li": 0.84, "Al": -1.88}, "charges_of_unlike_sites_e": {"Al1": -1.85, "Al2": -1.91}, "mean_basin_volumes_Å3": {"Li": 4.0, "Al": 45.3}}, "structure": {"cell": {"a": 18.767, "b": 4.47, "c": 5.378, "beta": 105.38}, "sites": [["Li", "2a", 0, 0, 0], ["Li", "4i", 0.0858, 0, 0.6411], ["Li", "4i", 0.2329, 0, 0.8414], ["Li", "4i", 0.3082, 0, 0.4754], ["Li", "4i", 0.4564, 0, 0.6737], ["Al", "4i", 0.1507, 0, 0.2141], ["Al", "4i", 0.3855, 0, 0.0642]], "relaxed_in": "r²SCAN", "starting_structure": "a measured one from the Crystallography Open Database"}, "ground_state": {"method": "r²SCAN", "program": "our DFT code", "energy_above_hull_meV_per_atom": 0, "magnetic_order": "none"}, "run_times": {"this_property": ["Our DFT code, r²SCAN single point with Bader charges (13 atoms, 405 k-points): 8 s on 16 vCPUs (AMD EPYC)."]}}